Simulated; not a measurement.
{"material": "amorphous Hf₅₂Si₃₂La₁₆ oxide", "nominal_atomic_percent": {"Hf": 17.81, "La": 5.48, "O": 65.75, "Si": 10.96}, "how_its_cells_were_made": "The learned potential PET-MAD-S 1.6 cooled 6 melts of about 101 atoms (starting temperature 4200 to 4400 K) at 92 to 98 K/ps, with its pressure corrected to DFT's, to 45% of their starting temperature, and then to 300 K in a few ps. VASP, in r²SCAN+rVV10 without spin, then relaxed each glass's atoms and volume at 0 K. Springs kept the hot anions from pairing. So fast a quench leaves more disorder than a real glass has, and the composition may really crystallise or unmix.", "cell": "Number 1 of 6. One cell's values scatter about the glass's.", "atoms_in_the_cell": {"Hf": 18, "La": 6, "O": 67, "Si": 11}, "structure": {"method": "A learned potential's quench, last relaxed in r²SCAN+rVV10 by our DFT code.", "cubic_cell_side_angstrom": 11.286, "positions_angstrom": {"Hf": [[0.61, 6.92, 0.37], [3.38, 1.71, 0.61], [8.45, 9.86, 5.27], [6.46, 10.53, 7.96], [2.03, 7.99, 8.85], [10.46, 6.91, 8.74], [3.42, 10.78, 8.92], [6.71, 6.71, 4.06], [8.06, 1.88, 6.06], [0.65, 9.65, 6.33], [8.63, 7.15, 0.79], [11.15, 1.28, 4.72], [9.54, 10.0, 10.79], [9.38, 4.75, 6.06], [11.06, 9.51, 2.61], [4.09, 8.78, 5.63], [2.31, 9.72, 0.56], [3.7, 4.66, 10.89]], "La": [[4.7, 2.59, 8.1], [7.93, 4.84, 9.31], [8.31, 1.15, 2.59], [5.59, 8.25, 11.22], [5.17, 3.28, 3.49], [1.5, 4.16, 2.54]], "O": [[4.27, 6.56, 10.07], [1.39, 8.4, 1.82], [8.05, 6.01, 5.34], [2.16, 8.77, 5.43], [10.11, 5.12, 7.86], [1.73, 3.17, 6.74], [5.09, 7.22, 5.1], [8.43, 6.85, 8.2], [3.54, 9.09, 10.08], [9.51, 1.92, 8.91], [8.01, 11.1, 9.73], [4.45, 10.06, 4.15], [9.17, 0.52, 4.81], [5.19, 0.32, 9.06], [6.6, 8.79, 9.13], [9.91, 2.76, 5.61], [9.66, 8.55, 9.58], [2.88, 4.39, 4.38], [2.86, 1.14, 7.87], [7.1, 1.52, 8.04], [7.89, 9.25, 0.73], [5.92, 5.23, 3.13], [3.23, 2.91, 10.19], [7.15, 8.78, 4.13], [4.65, 9.92, 7.25], [5.79, 4.09, 10.7], [7.83, 3.74, 6.97], [4.18, 0.86, 2.41], [4.12, 2.61, 5.77], [7.24, 6.52, 10.84], [0.73, 2.15, 8.91], [8.88, 9.9, 3.05], [6.4, 10.61, 2.42], [10.78, 1.98, 0.0], [5.33, 1.53, 0.04], [1.0, 6.42, 9.61], [11.25, 5.94, 2.07], [0.59, 0.68, 6.62], [1.08, 10.99, 1.59], [8.8, 6.39, 2.67], [2.7, 0.17, 10.74], [10.08, 11.21, 1.22], [3.78, 3.63, 1.4], [10.71, 1.78, 2.75], [7.12, 2.24, 4.43], [0.46, 7.87, 7.53], [0.24, 10.59, 4.33], [7.25, 11.2, 6.22], [6.92, 2.83, 1.67], [1.65, 2.2, 4.39], [3.56, 7.33, 7.64], [10.61, 5.25, 4.46], [4.07, 4.74, 8.44], [1.12, 8.68, 10.6], [10.88, 11.14, 9.81], [1.52, 2.11, 1.37], [10.66, 7.91, 3.79], [6.04, 6.46, 8.01], [7.68, 2.44, 10.51], [9.98, 6.17, 10.81], [6.71, 7.76, 2.06], [1.86, 9.87, 8.0], [9.96, 9.43, 6.36], [7.22, 8.77, 6.77], [4.15, 9.65, 1.5], [10.26, 8.44, 0.93], [2.17, 5.6, 0.59]], "Si": [[7.12, 7.72, 7.98], [8.05, 1.38, 9.34], [10.85, 1.45, 9.76], [0.12, 1.12, 1.34], [4.48, 6.28, 8.45], [4.73, 10.65, 2.68], [1.42, 1.78, 7.52], [2.63, 3.12, 5.35], [7.41, 9.25, 2.5], [10.31, 6.39, 3.36], [6.34, 2.75, 0.18]]}}, "density": {"method": "The volume that VASP's r²SCAN+rVV10 gave after the learned potential's quench.", "known_error": "It was 4% from the measured density (root mean square) in 45 oxide glasses and dense films.", "g_per_cm3": 6.27}, "thermal_conductivity": {"method": "Calculated by the harmonic theory of Allen and Feldman, in r²SCAN+rVV10 without spin, by our plane-wave PAW DFT code. That relaxed the cell's atoms again at its volume, to 0.003 eV/Å, and found its force constants by perturbation theory, at 500 eV and Γ. They were interpolated to 4×4×4 wavevectors, with the long-ranged forces of the Born charges. A mode's diffusivity sums its couplings to the others by the heat flux, and we gave that sum's delta function a Gaussian's standard deviation of 1.2 meV, which is four spacings of the lower half of the modes. The modes have Bose–Einstein statistics, and the structure is frozen at every temperature. Anharmonicity, the long free paths of sound waves, any electrons' heat and a film's interfaces are left out.", "known_error": "It usually reads low, and it failed its check on films. For about 55 bulk oxide glasses at room temperature, it gave a median 0.8 of the measured value, and 0.65 to 1.1 for eight in ten. About a quarter of those were measured as diffusivities, which we multiplied by our own heat capacities. For 19 oxide and nitride films the median was 0.8 too, but that range was 0.5 to 1.6, and it predicted the changes between one laboratory's films no better than assuming none. In–Zn and In–Ga–Zn oxides read 0.45 to 0.75, and no oxide of Hf or Zr could be checked. Other temperatures are nearly unchecked, and the cold values can be much lower still, as Si₃N₄'s was at 100 K.", "at_300_k_w_per_m_k": 0.576, "along_x_y_and_z_at_300_k_w_per_m_k": [0.608, 0.547, 0.573], "by_temperature_w_per_m_k": {"100 K": 0.307, "150 K": 0.406, "200 K": 0.48, "250 K": 0.535, "300 K": 0.576, "400 K": 0.629, "500 K": 0.661, "600 K": 0.68}}, "dielectric_response": {"method": "Perturbation theory in r²SCAN+rVV10 by our DFT code, on a shifted 2×2×2 mesh, with the ions' part from the harmonic modes at Γ. One soft mode can dominate that part in a cell.", "known_error": "These weren't themselves checked against measurements. In 356 oxide cells both constants were a median 2% above those of a method in VASP, whose static constant erred by about 25% against measured oxides. That one was 1.6 to 1.8 times too high for five of nine films with much La or Zr, and only 0.4 to 0.6 of the four highest measured constants, those of Nb₂O₅, SrTa₂O₆, LaLuO₃ and a bismuth borate.", "electronic_dielectric_constant": 3.43, "static_dielectric_constant": 12.2, "mean_born_charges_e": {"Hf": 4.61, "La": 4.12, "O": -2.16, "Si": 3.36}}, "run_times": ["r²SCAN+rVV10 relaxation, perturbation theory with a field and Allen–Feldman sums in our DFT code (102 atoms): 1,536 s on 16 vCPUs (Intel Xeon)."]}